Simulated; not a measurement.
{"formula": "BaSrPdF6", "space_group": "Aea2", "property": "Bader charges", "method": {"name": "r²SCAN, with Bader's analysis of the density", "program": "our DFT code", "known_error": "In our tests on over 100 crystals, our DFT code's and VASP's mean charges of an element differed by 0.01 e in the median, and by about 0.3 e at most, in perchlorates, where our DFT code's match a calculation with all the electrons."}, "notes": ["Sites are numbered by element in the order of the structure's list, and are given only where an element's atoms differ by 0.05 e or more.", "A Bader charge is not an oxidation state: in a salt it's usually smaller, and in an alloy it also counts how the atoms share the space.", "Our own script averages the atoms' charges, and gives any maximum of the density on a bond between two like atoms of a non-metal or metalloid to those atoms.", "The remaining notes are on the crystal's structure and ground state.", "In our tests on compounds of Rh, Ir, Pd, Pt or Au with oxygen or a halogen, the gap in r²SCAN was typically 30 to 50% narrower than HSE06's, which may itself be too wide."], "values": {"mean_charges_e": {"Ba": 1.73, "Sr": 1.74, "Pd": 1.14, "F": -0.77}, "charges_of_unlike_sites_e": {"F1": -0.73, "F2": -0.73, "F3": -0.85}, "mean_basin_volumes_Å3": {"Ba": 23.5, "Sr": 17.0, "Pd": 18.1, "F": 15.2}}, "structure": {"cell": {"a": 5.979, "b": 5.985, "c": 16.951}, "sites": [["Ba", "4a", 0, 0, 0], ["Sr", "4a", 0, 0, 0.3238], ["Pd", "4a", 0, 0, 0.6678], ["F", "8b", 0.1621, 0.1617, 0.5837], ["F", "8b", 0.165, 0.1646, 0.751], ["F", "8b", 0.2479, 0.2572, 0.4066]], "relaxed_in": "r²SCAN", "starting_structure": "a calculated one from the Materials Project"}, "ground_state": {"method": "r²SCAN", "program": "our DFT code", "energy_above_hull_meV_per_atom": 14, "magnetic_order": "none"}, "run_times": {"this_property": ["Our DFT code, r²SCAN single point with Bader charges (18 atoms, 160 k-points): 38 s on 4 vCPUs (AMD EPYC)."]}}